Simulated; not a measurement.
{"title": "Dissociative adsorption, on bare Ir(111): WF₆ dissociates at its bond to F", "sort": "dissociative adsorption", "process": "Steps of this sort occur in chemical vapour and atomic layer deposition. These molecules and this surface are one of many combinations that were calculated for comparison, and need not be a working process.", "equation": "WF₆ → WF₅* + F*", "notation": "A star marks what is bound to the surface.", "surface": "bare Ir(111)", "molecules": ["WF₆, tungsten hexafluoride"], "series": [{"series": "on several surfaces: WF₆ dissociates at its bond to F", "what_changes": "the surface", "here": "bare Ir(111)"}, {"series": "on bare Ir(111): MF₆ dissociates at its bond to F", "what_changes": "the central atom M", "here": "W"}, {"series": "on bare Ir(111): WL₆ dissociates at its bond to L", "what_changes": "the ligand L", "here": "F"}, {"series": "on bare Ir(111): WF₆ loses one F after another, the first as it arrives from the gas", "what_changes": "the number of ligands already lost", "here": 0}], "method": {"slab": "The slab was cut from the bulk crystal, with 4 atomic layers. The lowest 2 are held at the bulk's places. The cell has r²SCAN+rVV10's own lattice constants. For this record DFT relaxed all but the 32 held atoms of the slab's 64 (Ir₆₄), in a periodic cell of 10.84 by 10.84 Å at 120° (1.02 nm²) that is 25 Å high.", "dft": "Plane-wave PAW DFT in our DFT code, with a cutoff of 570 eV (around which the plane waves fade out), a 3×3 mesh of k-points shifted from Γ by 0.5 and 0.5 of a step, Gaussian smearing of 0.2 eV and a dipole correction. Each gas is one molecule in a box, at the same cutoff. Structures were converged on r²SCAN+rVV10's own forces, to 0.03 eV/Å unless a doubt says otherwise, by our optimiser, in which a learned potential only chooses the next point. Each energy is then a single point with a search for lower electronic states, magnetic ones included. The values in rev-vdW-DF2 and RPBE are such single points on r²SCAN+rVV10's structures, and not those methods' own minima or saddles. RPBE has no dispersion term, so can put a state that dispersion binds, as it does a large adsorbed molecule, far too high.", "search": "Paths were searched with the potential PET-MAD (PET-MAD-S 1.6, learned from r²SCAN without spin), with D3(BJ) added. From 6 choices of reacting atoms it relaxed 224 poses with the bonds half made, tried to climb from 32 of them to saddles, and drove the bonds from 20 other starts, and found 38 paths, repeats included. The choices were of these sorts: over one Ir atom; with the molecule's W brought to an Ir atom bonded to nine Ir, and its F to an Ir atom bonded to nine Ir; with only the ligand brought to an Ir atom bonded to nine Ir. A second learned potential made 182 further searches for saddles and relaxed 200 poses of the adsorbed gas. The path that is given began as the second potential's proposal. 6 of the lowest paths were then tried in DFT. The record gives one that runs downhill from the gas if there is one, and otherwise the lowest, preferring those without side reactions. Each saddle has a negative curvature in DFT, and was followed down on both sides. A lower path, or another reaction altogether, may exist. Any barrier between the gas and the path's start wasn't searched for in DFT.", "zero_point_terms": "They are harmonic, from the vibrations of 8 atoms at and around the reacting bonds, with all the others held. Each is for r²SCAN+rVV10's own states, and needn't suit a method whose value is between others.", "warnings": "The optimiser's points go through the program's interface for dynamics, which can warn of a trajectory's energy whenever the search jumps to an unrelated structure. A real change of electronic state at a given structure shows against its single point, and is then listed as a doubt."}, "known_errors": ["This sort of step missed our check against measurements. Against 10 barriers from the gas to the dissociation of H₂, CH₄ and NH₃ on elemental metals, derived from experiments, r²SCAN+rVV10 was off by 0.34 eV on average (55% of their mean size), and too low in 9. Of 24 differences over 0.3 eV between those cases, r²SCAN+rVV10 had the right sign in 24, and was off by 0.26 eV (35%) on average. Most of the references are for a rigid face, where ours relaxes. That of H₂ on Ru is on the way in from the gas, where ours is a later saddle. No precursor was checked.", "In 97 random steps of this kind, searched with one potential, a second search with twice the tries found a path more than 0.1 eV lower, or one with no barrier, in 16, where barriers averaged 0.9 eV. Three slower ones hadn't ended, and neither search can find a mechanism that wasn't among its routes.", "On our structures, mostly of non-metals, VASP's single points repeated 133 of r²SCAN+rVV10's barriers to 0.008 eV on average (1% of their mean size), and 159 reaction energies to 0.012 eV (1%). A finer k-mesh moved such values by under 0.01 eV on average (under 1%), and by 0.17 eV at most.", "Energies are electronic ones, extrapolated to no smearing, with no zero-point, thermal or entropy terms and no spin–orbit coupling. They hold for this slab and coverage, and the slab's size wasn't varied for this case."], "doubts": ["Some of these results are doubtful; see the notes after them."], "reacting_bonds": {"site_and_mechanism": "over one Ir atom (as the search began, since a pair that it drew together doesn't meet on the path)", "bonds_to_break": ["W65–F66"], "pairs_that_the_search_drew_together": ["W65–Ir52", "F66–Ir52"]}, "outcome": "Two saddles were found on the path.", "values": [{"quantity": "barrier"}, {"quantity": "saddle's energy from the gas"}, {"quantity": "reverse barrier"}, {"quantity": "largest rise"}, {"quantity": "adsorption energy", "definition": "The energy of the adsorbed complex less that of the reactants apart. It's negative where the gas binds, before it reacts. Only places near the reacting sites were searched.", "eV": {"r²SCAN+rVV10": -0.45, "rev-vdW-DF2": -0.25, "RPBE": 0.34}, "agreement": "The slab's 2 methods with dispersion agree on the sign, and span 0.20 eV, or 44% of r²SCAN+rVV10's value. RPBE, without dispersion, has the opposite sign to r²SCAN+rVV10.", "zero_point_term_to_add_eV": {"r²SCAN+rVV10": 0.0}}, {"quantity": "reaction energy", "definition": "The energy of the path's end less that of the reactants apart. It's negative where the step releases energy. The product is the minimum in which this path ends, and may not be the lowest.", "eV": {"r²SCAN+rVV10": -0.07, "rev-vdW-DF2": 0.48, "RPBE": 1.73}, "agreement": "The slab's 2 methods with dispersion disagree on the sign, and span 0.55 eV. RPBE, without dispersion, has the opposite sign to r²SCAN+rVV10.", "zero_point_term_to_add_eV": {"r²SCAN+rVV10": -0.02}}, {"quantity": "reaction energy to the lowest product found", "definition": "The same equation's energy, to the lowest product of a separate search over sites and conformers, which a learned potential proposed and DFT relaxed. No path to that product was calculated. This case's series take this value. Its route or site, before it relaxed: over one Ir atom. In it W65 is bonded to F68, F69, F66, F71, F70 and Ir49; F67 is bonded to Ir56.", "eV": {"rev-vdW-DF2": 0.38, "RPBE": 1.57}}], "notes": ["Where two minima follow each other on the path, the saddle between them wasn't located. They can differ in conformation or in bonding."], "states": {"about": "All of these are r²SCAN+rVV10's, unless a key names another method. An atom's number is its place in the cell, and a bonded neighbour is any atom within about 1.3 times the sum of the covalent radii, which at a saddle can be a mere contact. Energies count from the surface before the step, with any arriving gas far away. An imaginary wavenumber is from DFT's curvature along a direction that the optimiser's model gave, so its size is a lower limit. Where a molecule has no bound empty level, its LUMO is a state of its box. A d band's centre is taken from 10 eV below the Fermi level to 5 eV above. The dipole is the whole cell's, and is positive where its positive end is on top.", "in_order": [{"state": "the surface before the step", "is": "a minimum", "bonded_neighbours_Å": {"Ir52": "9 Ir at 2.68 to 2.71"}, "bader_charges_e": {"Ir52": -0.07}, "work_function_eV": 5.63, "d_band_centres_from_the_fermi_level_eV": {"Ir52": -2.39}, "dipole_e_Å": 0.01}, {"state": "the arriving gas", "is": "a molecule of WF₆", "lengths_Å": {"W65–F66": 1.84}, "bonded_neighbours_Å": {"W65": "F71 1.84, F70 1.84, F69 1.84, F66 1.84, F67 1.84, F68 1.84", "F66": "W65 1.84"}, "bader_charges_e": {"W65": 3.51, "F66": -0.58}, "homo_lumo_gap_eV": {"r²SCAN+rVV10": 5.94}}, {"state": "the adsorbed complex", "is": "a minimum off the path, the lowest that was found with the gas whole, which may lie at another site", "energy_eV": -0.45, "lengths_Å": {"W65–F66": 1.84, "F69–Ir63": 2.9, "F67–Ir52": 2.9}, "bonded_neighbours_Å": {"Ir52": "9 Ir at 2.68 to 2.72", "Ir63": "9 Ir at 2.68 to 2.72", "W65": "F71 1.84, F66 1.84, F70 1.84, F68 1.85, F69 1.85, F67 1.85", "F66": "W65 1.84", "F67": "W65 1.85", "F69": "W65 1.85"}, "bader_charges_e": {"Ir52": -0.02, "Ir63": -0.03, "W65": 3.45, "F66": -0.58, "F67": -0.62, "F69": -0.62, "sum over the atoms from the gas": -0.17}, "work_function_eV": 5.64, "dipole_e_Å": 0.0}, {"state": "the path's start", "is": "a minimum", "energy_eV": -0.37, "lengths_Å": {"W65–F66": 2.1, "W65–Ir52": 2.42, "F66–Ir52": 3.03}, "other_bonds_since_the_reactants": "Ir51–F66, Ir63–F68 and Ir64–F69 formed"}, {"state": "saddle 1", "is": "a saddle", "energy_eV": 0.07, "lengths_Å": {"W65–F66": 3.34, "W65–Ir52": 2.42, "F66–Ir52": 3.47}, "imaginary_wavenumber_per_cm": 44, "bonded_neighbours_Å": {"Ir52": "W65 2.42, 9 Ir at 2.70 to 2.86", "W65": "F70 1.83, F68 1.84, F67 1.86, F71 1.91, F69 2.10, Ir52 2.42", "F66": "Ir51 1.94"}, "bader_charges_e": {"Ir52": -0.34, "W65": 2.92, "F66": -0.58, "sum over the atoms from the gas": -0.74}, "work_function_eV": 6.45, "dipole_e_Å": -0.45, "other_bonds_since_the_reactants": "Ir51–F66 and Ir64–F69 formed"}, {"state": "intermediate 1", "is": "a minimum", "energy_eV": -0.05, "lengths_Å": {"W65–F66": 3.34, "W65–Ir52": 2.37, "F66–Ir52": 3.37}, "other_bonds_since_the_reactants": "Ir51–F66, Ir53–F71 and Ir64–F69 formed"}, {"state": "saddle 2", "is": "a saddle", "energy_eV": 0.07, "lengths_Å": {"W65–F66": 3.34, "W65–Ir52": 2.42, "F66–Ir52": 3.47}, "imaginary_wavenumber_per_cm": 43, "bonded_neighbours_Å": {"Ir52": "W65 2.42, 9 Ir at 2.70 to 2.86", "W65": "F70 1.83, F68 1.84, F67 1.86, F71 1.91, F69 2.10, Ir52 2.42", "F66": "Ir51 1.94"}, "bader_charges_e": {"Ir52": -0.34, "W65": 2.92, "F66": -0.58, "sum over the atoms from the gas": -0.75}, "work_function_eV": 6.44, "dipole_e_Å": -0.45, "other_bonds_since_the_reactants": "Ir51–F66 and Ir64–F69 formed"}, {"state": "intermediate 2", "is": "a minimum", "energy_eV": -0.03, "lengths_Å": {"W65–F66": 3.28, "W65–Ir52": 2.42, "F66–Ir52": 3.43}, "other_bonds_since_the_reactants": "Ir51–F66 and Ir64–F69 formed"}, {"state": "the path's end", "is": "a minimum", "energy_eV": -0.07, "lengths_Å": {"W65–F66": 3.39, "W65–Ir52": 2.4, "F66–Ir52": 3.38}, "bonded_neighbours_Å": {"Ir52": "W65 2.40, 9 Ir at 2.72 to 2.88", "W65": "F68 1.82, F70 1.83, F67 1.89, F69 1.98, F71 2.00, Ir52 2.40", "F66": "Ir51 1.95"}, "bader_charges_e": {"Ir52": -0.37, "W65": 2.93, "F66": -0.59, "sum over the atoms from the gas": -0.74}, "work_function_eV": 6.45, "dipole_e_Å": -0.45, "other_bonds_since_the_reactants": "Ir49–F71, Ir51–F66 and Ir64–F69 formed"}]}, "structures": {"about": "Positions in Å of the reacting groups and the atoms that hold them, with the vacuum along +z. The slab is periodic in its plane, so two bonded atoms may be printed a cell apart. The minima and saddles are r²SCAN+rVV10's.", "the path's start": "Ir49 0.01 6.29 12.56; Ir51 2.73 1.56 12.62; Ir52 1.36 3.92 12.71; Ir63 -0.02 1.53 12.57; Ir64 -1.37 3.93 12.61; W65 1.12 3.53 15.08; F66 2.45 1.94 14.73; F67 0.70 2.68 16.69; F68 0.10 1.75 14.61; F69 -0.89 3.87 14.75; F70 2.79 4.08 15.66; F71 0.76 5.25 15.67", "saddle 1": "Ir49 -0.01 6.29 12.54; Ir51 2.72 1.55 12.62; Ir52 1.35 3.93 12.79; Ir63 -0.01 1.53 12.56; Ir64 -1.35 3.92 12.60; W65 1.10 4.11 15.19; F66 2.84 1.33 14.55; F67 0.14 4.93 16.56; F68 0.67 2.41 15.76; F69 -0.93 4.05 14.68; F70 2.78 3.70 15.81; F71 1.83 5.88 15.12", "saddle 2": "Ir49 -0.01 6.29 12.54; Ir51 2.72 1.55 12.62; Ir52 1.34 3.93 12.79; Ir63 -0.01 1.53 12.56; Ir64 -1.35 3.92 12.60; W65 1.11 4.12 15.19; F66 2.84 1.34 14.55; F67 0.14 4.93 16.56; F68 0.68 2.42 15.76; F69 -0.92 4.04 14.67; F70 2.78 3.71 15.80; F71 1.83 5.89 15.13", "the path's end": "Ir49 0.01 6.28 12.59; Ir51 2.72 1.57 12.63; Ir52 1.35 3.92 12.81; Ir63 -0.02 1.53 12.56; Ir64 -1.40 3.90 12.58; W65 0.77 4.06 15.14; F66 2.90 1.49 14.57; F67 0.16 4.73 16.80; F68 0.62 2.32 15.65; F69 -1.18 3.90 14.78; F70 2.46 4.32 15.78; F71 0.33 5.98 14.75"}, "notes_on_the_results": {"doubts": ["At saddle 2 none of the step's own bonds is clearly forming or breaking: each is either well beyond a bond's length or little changed by the unstable mode, in which F67 moves most. So it's either a very loose saddle or that of another motion on the way, such as a group's turning. Values that rest on it are this path's, and a better path may lie lower."]}, "run_times": ["search for the step's paths with the learned potential PET-MAD and D3(BJ) (71 atoms): 4,117 s on 16 vCPUs (AMD EPYC).", "first guesses at the step's saddles with the learned potential PET-MAD and D3(BJ) (71 atoms): 257 s on 16 vCPUs (Intel Xeon).", "searches for saddles and their ends with a learned potential, and not DFT, 3 runs (71 atoms): 34 to 197 s each on one shared H100.", "turning groups about their bonds, with no energies: 2 s on 4 vCPUs (AMD EPYC).", "relaxations with a learned potential, and not DFT, 2 runs (71 atoms): 19 to 53 s each on one shared H100.", "checks of the proposed structures with the learned potential PET-MAD and D3(BJ), 2 runs (71 atoms): 11 to 99 s each on 8 vCPUs (AMD EPYC).", "r²SCAN+rVV10 relaxation in our DFT code, with the learned potential PET-MAD choosing the steps, 9 runs (64 to 71 atoms): 95 to 911 s each on 16 vCPUs (AMD EPYC, Intel Xeon, Intel Xeon 6975P-C).", "r²SCAN+rVV10 single point in our DFT code, with a search for lower electronic states, 15 runs (64 to 71 atoms): 545 to 3,183 s each on 16 vCPUs (AMD EPYC, Intel Xeon, Intel Xeon 6975P-C).", "r²SCAN+rVV10 relaxation of a molecule in our DFT code, with the learned potential PET-MAD choosing the steps (7 atoms): 19 s on 8 vCPUs (AMD EPYC).", "r²SCAN+rVV10 single point of a molecule in our DFT code, with a search for lower electronic states (7 atoms): 31 s on 8 vCPUs (AMD EPYC).", "r²SCAN+rVV10 search for saddles and their ends in our DFT code, with the learned potential PET-MAD choosing the steps (71 atoms): 37,533 s on 16 vCPUs (Intel Xeon).", "search for the lowest product with the learned potential PET-MAD and D3(BJ) (71 atoms): 285 s on 16 vCPUs (AMD EPYC).", "rev-vdW-DF2 single point in our DFT code, with a search for lower electronic states, 2 runs (64 to 71 atoms): 251 to 538 s each on 16 vCPUs (AMD EPYC, Intel Xeon).", "RPBE single point in our DFT code, with a search for lower electronic states, 2 runs (64 to 71 atoms): 260 to 1,007 s each on 16 vCPUs (AMD EPYC, Intel Xeon).", "rev-vdW-DF2 single point of a molecule in our DFT code, with a search for lower electronic states (7 atoms): 14 s on 8 vCPUs (AMD EPYC).", "RPBE single point of a molecule in our DFT code, with a search for lower electronic states (7 atoms): 11 s on 8 vCPUs (AMD EPYC).", "rev-vdW-DF2 single points on 4 structures in our DFT code, with a search for lower electronic states (71 atoms): 1,863 s on 16 vCPUs (AMD EPYC).", "RPBE single points on 4 structures in our DFT code, with a search for lower electronic states (71 atoms): 3,700 s on 16 vCPUs (Intel Xeon).", "r²SCAN+rVV10 force constants by finite differences in our DFT code, 5 runs (64 to 71 atoms): 198 to 3,265 s each on 16 vCPUs (AMD EPYC, Intel Xeon, Intel Xeon 6975P-C).", "r²SCAN+rVV10 force constants by finite differences in our DFT code (7 atoms): 131 s on 8 vCPUs (AMD EPYC)."]}